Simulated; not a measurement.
{"formula": "ZrTi2Ir3", "space_group": "P4/mmm", "property": "electric field gradients and quadrupole couplings", "method": {"name": "r²SCAN", "program": "dft", "known_error": "These runs use's own PAW data, which differ from the ground state's."}, "notes": ["The gradients are for atoms at rest. Vzz is the tensor's principal value of largest size. A coupling is the size of eQVzz/h, for the isotope's tabulated quadrupole moment Q (Stone, IAEA, INDC(NDS)-0833, 2021). A site's number counts its element's sites in the structure's order.", "Spin–orbit coupling is left out, which can move the gradients at and beside Ir. In our tests it moved some heavy elements' by next to nothing, and Bi's in Bi₂Se₃ by over half."], "caution": "Some of these results are doubtful; see the notes after them.", "values": {"sites": {"Zr": {"Vzz_1e21_V_per_m2": -5.93, "asymmetry": 0.0, "isotope": "91Zr", "quadrupole_coupling_size_MHz": 25.2, "highest_NQR_line_MHz": 7.57}, "Ti": {"Vzz_1e21_V_per_m2": 1.09, "asymmetry": 0.0, "isotope": "49Ti", "quadrupole_coupling_size_MHz": 6.5, "highest_NQR_line_MHz": 1.39}, "Ir1": {"Vzz_1e21_V_per_m2": -5.66, "asymmetry": 0.0, "Vzz_axis": "along c", "isotope": "191Ir", "quadrupole_coupling_size_MHz": 112, "highest_NQR_line_MHz": 55.8}, "Ir2": {"Vzz_1e21_V_per_m2": -5.21, "asymmetry": 0.0, "Vzz_axis": "along c", "isotope": "191Ir", "quadrupole_coupling_size_MHz": 103, "highest_NQR_line_MHz": 51.4}}}, "structure": {"cell": {"a": 3.002, "c": 10.477}, "sites": [["Zr", "1a", 0, 0, 0], ["Ti", "2g", 0, 0, 0.3404], ["Ir", "1d", 0.5, 0.5, 0.5], ["Ir", "2h", 0.5, 0.5, 0.1958]], "relaxed_in": "r²SCAN", "starting_structure": "a calculated one from the Alexandria database"}, "ground_state": {"method": "r²SCAN", "program": "dft", "energy_above_hull_meV_per_atom": 35, "magnetic_order": "none"}, "notes_on_the_results": {"notes": ["By Löwdin's projections in the DFT code, Ir1's d orbitals hold 7.99 electrons, and dxy + dx²−y² − (dxz + dyz)/2 − dz² is −0.03, with z along the axis of Vzz; Ir2's d orbitals hold 7.98 electrons, and dxy + dx²−y² − (dxz + dyz)/2 − dz² is −0.12, with z along the axis of Vzz. These counts move charge from anions to cations, so they compare only between sites with like neighbours, and to about 0.03 electron. A positive imbalance makes Vzz more positive, but uneven p orbitals, which aren't counted, often outweigh it.", "The gradient at Ir1 and Ir2 is less sure than the known error says.", "At Zr and Ti, a coarser mesh of k-points may change the gradient by up to a quarter, or by 0.04 × 10²¹ V/m² where it is small."]}, "run_times": {"this_property": ["r²SCAN single point with electric field gradients (6 atoms, 4,332 k-points): 80 s on 4 vCPUs (Intel Xeon).", "r²SCAN single point with electric field gradients on a coarser k-mesh as a check (6 atoms, 1,936 k-points): 24 s on 4 vCPUs (Intel Xeon).", "r²SCAN single point (6 atoms, 972 k-points): 18 s on 4 vCPUs (AMD EPYC).", "Together these used 8.1 vCPU-minutes."]}}